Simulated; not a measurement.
{"formula": "Rb2UNpSe6", "space_group": "Fm-3m", "property": "a calculation that gave no result", "of": {"calculation": "an absorption spectrum", "settings": {"gap": "HSE06", "wavelength": 589, "thickness": 500}}, "method": {"name": "an absorption spectrum, for the crystal as relaxed in r²SCAN+rVV10", "program": "dft"}, "notes": ["The remaining notes are on the crystal's structure and ground state.", "A partly filled 5f shell has several states in r²SCAN, and a calculation can end in one that is up to 0.1 eV per atom above the lowest, with another gap and another ranking of the magnetic orders.", "The ground state's moments on uranium and neptunium are the spins alone, without the orbital moments that spin–orbit coupling brings. The real moments on uranium and neptunium, and their order, may be quite different, or they may vanish.", "With spin–orbit coupling a gap in r²SCAN+rVV10 is usually too narrow, so it needn't be nearer the real one than the gap without.", "r²SCAN+rVV10 can choose the wrong magnetic order, or give one to a crystal that really has none."], "caution": "The crystal's structure or ground state is in some doubt; see the notes after the results.", "structure": {"cell": {"a": 10.848}, "sites": [["Rb", "8c", 0.25, 0.25, 0.25], ["U", "4a", 0, 0, 0], ["Np", "4b", 0.5, 0.5, 0.5], ["Se", "24e", 0.2455, 0, 0]], "relaxed_in": "r²SCAN+rVV10", "starting_structure": "a calculated one from the Alexandria database"}, "ground_state": {"method": "r²SCAN+rVV10", "program": "dft", "energy_above_hull_meV_per_atom": 79, "magnetic_order": "ferromagnetic", "kind_of_order_is_decided_in_this_method": false}, "notes_on_the_results": {"notes": ["The electrons settled in another state when the spectrum was calculated.", "The remaining notes are on the crystal's structure and ground state.", "The magnetic order is undecided, since the orders that were compared may have ended in different structures or states.", "In r²SCAN+rVV10, a gap as narrow as this crystal's is often half the real one, or less."]}, "run_times": {"this_calculation": ["r²SCAN+rVV10 single point with independent-particle optics (10 atoms, 128 k-points, 1 k-point for the optics, 38 empty bands, spin-polarised): 1.7 min on 4 vCPUs (Intel Xeon)."]}}